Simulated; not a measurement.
{"formula": "TmFe4Ge2", "space_group": "P4_2/mnm", "property": "electric field gradients and quadrupole couplings", "method": {"name": "r²SCAN", "program": "our DFT code", "known_error": "In our tests on 74 crystals, none a known magnet or with a U, 83 quadrupole couplings lay typically 10% from the measured ones, but small ones can be far off, and in four salts with nearly degenerate d orbitals Fe's Mössbauer splittings were mostly 1.6 to 3 times too large."}, "notes": ["The gradients are for atoms at rest. Vzz is the tensor's principal value of largest size. A coupling is the size of eQVzz/h, for the isotope's tabulated quadrupole moment Q (Stone, IAEA, INDC(NDS)-0833, 2021).", "The gradients are those of the magnetic state, whose order, uneven filling of the orbitals or slight distortion can give a site a gradient or an asymmetry that the structure's symmetry forbids. Where it makes a site's atoms differ, the largest is given. An NQR line leaves out the hyperfine field of that order, which would split it.", "In our tests on five metals of lanthanides with 4f in the core, each relaxed in both codes, our DFT code's and VASP's gradients at atoms other than the lanthanide and Pt differed by up to a quarter, and small ones and their asymmetries by more.", "Any hyperfine field from the 4f moments of Tm is left out.", "The remaining notes are on the crystal's structure and ground state.", "Tm is calculated as trivalent, with its 4f electrons held in the core, so their moment and levels are left out. Its PAW file is pslibrary's, regenerated with an added f projector that was set by agreement with VASP.", "r²SCAN puts the magnetic metals Cr, Fe and Co too low in energy beside many of their compounds, so one that has been made can seem unstable, most of all where that element is among its competing phases.", "r²SCAN can give a metal moments that are too large, or that the real one lacks, and can choose the wrong order."], "caution": "Some of these results are doubtful; see the notes after them.", "values": {"sites": {"Tm": {"Vzz_1e21_V_per_m2": null}, "Fe": {"Vzz_1e21_V_per_m2": -0.71, "asymmetry": 0.98}, "Ge": {"Vzz_1e21_V_per_m2": -1.82, "asymmetry": 0.22, "Vzz_axis": "at right angles to c", "isotope": "73Ge", "quadrupole_coupling_size_MHz": 8.61, "highest_NQR_line_MHz": 1.43}}}, "structure": {"cell": {"a": 7.677, "c": 3.542}, "sites": [["Tm", "2a", 0, 0, 0], ["Fe", "8i", 0.1528, 0.5781, 0], ["Ge", "4f", 0.2845, 0.2845, 0]], "relaxed_in": "r²SCAN", "starting_structure": "a calculated one from the Materials Project"}, "ground_state": {"method": "r²SCAN", "program": "our DFT code", "energy_above_hull_meV_per_atom": 61, "magnetic_order_without_4f_moments": "ferromagnetic"}, "notes_on_the_results": {"notes": ["In 10²¹ V/m², Vzz comes out as +5.0 (asymmetry 0.67) at Tm. That isn't given as a value, since the 4f electrons are frozen as a round shell, which leaves out their own gradient.", "By Löwdin's projections, Ge's p orbital along the axis of Vzz holds 1.16 electrons, and the two across it 1.13 each on average. These counts move charge from anions to cations, so they compare only between sites with like neighbours, and to about 0.03 electron. In our tests an imbalance of under 0.2 electron followed the gradient poorly.", "At Fe, a coarser mesh of k-points may change the gradient by up to a quarter, or by 0.04 × 10²¹ V/m² where it is small.", "Where the asymmetry is near 1, Vzz's sign and axis say little.", "The remaining notes are on the crystal's structure and ground state.", "Another structure of this formula, one from the Materials Project in space group Pnnm, lies 30 meV per atom below the crystal."]}, "run_times": {"this_property": ["Our DFT code, r²SCAN single point with electric field gradients, 2 runs (14 atoms, spin-polarised): 41 s (448 k-points) and 74 s (882 k-points) on 16 vCPUs (AMD EPYC).", "Our DFT code, r²SCAN single point (14 atoms, 448 k-points, spin-polarised): 40 s on 16 vCPUs (AMD EPYC).", "Together these used 41 vCPU-minutes."]}}